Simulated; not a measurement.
{"material": "amorphous Ta₀.₉Sc₀.₁O₂.₄ on Ga₂AsP", "family": "amorphous insulators on silicon, germanium and other cubic channels", "design": {"channel": "Ga2AsP", "host": "Ta", "guest": "Sc", "share": 0.1, "nitrogen": 0}, "what": "one periodic stack of amorphous Ta₀.₉Sc₀.₁O₂.₄ and Ga₂AsP(001), with two interfaces", "formula": "Ga48Sc4Ta32As20O98P20", "method": "A stack is periodic, with two abrupt interfaces on Ga₂AsP(001), and has no native oxide, interlayer, hydrogen or fixed charge. Both of the channel's faces end in Ga. The insulator has just enough extra anions to take the electrons of the faces' cut bonds. The channel is an unstrained, ordered cell of eight atoms, and not a random alloy. The insulator was melted and quenched between the faces by the learned potential PET-MAD, with every mass set to 25 u, under restraints that keep the channel whole, its back bonds free of anions, the anions apart and the film unpolarised. Then r²SCAN relaxed it for up to about eight steps at one k-point, with the channel's inner planes held, and lined up the two sides by the potentials at their atoms. The insulator's edges are medians over 6 cells of the glass alone, which PET-MAD quenched and r²SCAN relaxed. They are from PBE0 with 1/ε∞ of exact exchange, in one snapshot of PET-MAD's zero-point and 300 K vibrations. The channel's edges are HSE06's at r²SCAN's lattice, with the valence edge raised as spin–orbit coupling raises r²SCAN's. The code is our DFT code, but for the channel's lattice and spin–orbit shift and the glass's ε∞, which are VASP's.", "check_against_measurements": {"summary": "This method failed its check, against internal photoemission from one group on 12 channels and photoemission from seven groups on silicon. Between channels, a change in the insulator's conduction edge over the channel's valence edge was 0.68 eV off (root mean square), where 0.5 was allowed and predicting no change gives 0.70. A change of insulator was 0.69 eV off for electrons, against 0.64, and 0.87 for holes, against 0.92. Without silica, both were about twice as far off as predicting no change. Against internal photoemission, the conduction edges of insulators other than silica lay 0.5 eV too low on silicon, on average, and 0.5 eV too high on germanium. Barriers for holes were 0.7 eV too high on average, and Al₂O₃'s and HfO₂'s on silicon 0.9 to 2.3 eV too high. Nine of the alloy channels weren't compared, SiGe among them. The channel's gap, which the barrier for electrons subtracts, is unchecked, as are the density, the permittivity and the bonds.", "properties": {}}, "caveats": ["The potential feels no long-range field, and it sets where the ions near the interface end up, and so the interface's dipole. Melting eight pairs again in r²SCAN moved their mean barriers by up to 0.7 eV, and the standard errors leave that out.", "A stack has a gap if r²SCAN gives it over 0.3 eV at its one k-point. The others are averaged in, and the mean is unsound if they are the majority.", "By our own rule, a cell is partly crystallised if its cations' strongest Bragg peak is over half a perfect crystal's. Glassy ones have 0.15 to 0.4 of it, and some lie between.", "The hybrid's gaps of these glasses can miss those of real films by about 2 eV either way. Silica's is 9.9 eV against a measured 8.9 (Afanas'ev and Stesmans, 2000)."], "this_stack": {"electron_barrier_ev": 0.459, "hole_barrier_ev": 3.304, "r2scan_gap_at_one_k_point_ev": 1.633}, "mean_of_all_stacks": {"electron_barrier_ev": 0.816, "hole_barrier_ev": 2.943, "percent_with_a_gap": 100.0}, "partly_crystallised": false, "strongest_bragg_peak_of_the_cations": 0.439, "mean_atom_of_the_channel_faces": {"bonds_to_insulator_anions": 2.062, "bonds_to_insulator_cations": 0.062, "bonds_along_the_face": 0.0, "share_with_under_four_bonds": 0.0}, "largest_force_left_ev_angstrom": 0.101, "quench_ps": 13.8, "structure_from_learned_potential": {"lattice_angstrom": [[11.115, 0.0, 0.0], [0.0, 11.115, 0.0], [0.0, 0.0, 33.532]], "sites_fractional": [["Ga", 0.0259, 0.0308, 0.4204], ["Ga", 0.239, 0.25, 0.4142], ["Ga", 0.963, 0.4358, 0.4184], ["Ga", 0.248, 0.7606, 0.4125], ["Ga", 0.5391, 0.0256, 0.4132], ["Ga", 0.7418, 0.2523, 0.4099], ["Ga", 0.5426, 0.5233, 0.407], ["Ga", 0.7348, 0.7377, 0.4159], ["P", 0.1214, 0.3743, 0.3734], ["As", 0.3812, 0.1296, 0.3757], ["P", 0.1232, 0.8866, 0.3756], ["As", 0.3767, 0.6282, 0.3736], ["P", 0.6322, 0.3782, 0.3667], ["As", 0.8791, 0.121, 0.3741], ["P", 0.6322, 0.8783, 0.3731], ["As", 0.8834, 0.6183, 0.3789], ["Ga", 0.0039, 0.2469, 0.3316], ["Ga", 0.2488, 0.0033, 0.3328], ["Ga", 0.004, 0.7494, 0.3347], ["Ga", 0.2453, 0.5031, 0.3324], ["Ga", 0.5045, 0.2527, 0.3308], ["Ga", 0.7506, 0.0007, 0.3316], ["Ga", 0.5053, 0.7541, 0.3322], ["Ga", 0.7563, 0.5078, 0.3311], ["P", 0.125, 0.125, 0.29], ["As", 0.375, 0.375, 0.29], ["P", 0.125, 0.625, 0.29], ["As", 0.375, 0.875, 0.29], ["P", 0.625, 0.125, 0.29], ["As", 0.875, 0.375, 0.29], ["P", 0.625, 0.625, 0.29], ["As", 0.875, 0.875, 0.29], ["Ga", 0.0044, 0.0, 0.2486], ["Ga", 0.2456, 0.25, 0.2486], ["Ga", 0.0044, 0.5, 0.2486], ["Ga", 0.2456, 0.75, 0.2486], ["Ga", 0.5044, 0.0, 0.2486], ["Ga", 0.7456, 0.25, 0.2486], ["Ga", 0.5044, 0.5, 0.2486], ["Ga", 0.7456, 0.75, 0.2486], ["P", 0.125, 0.375, 0.2072], ["As", 0.375, 0.125, 0.2072], ["P", 0.125, 0.875, 0.2072], ["As", 0.375, 0.625, 0.2072], ["P", 0.625, 0.375, 0.2072], ["As", 0.875, 0.125, 0.2072], ["P", 0.625, 0.875, 0.2072], ["As", 0.875, 0.625, 0.2072], ["Ga", 0.0044, 0.25, 0.1657], ["Ga", 0.2456, 0.0, 0.1657], ["Ga", 0.0044, 0.75, 0.1657], ["Ga", 0.2456, 0.5, 0.1657], ["Ga", 0.5044, 0.25, 0.1657], ["Ga", 0.7456, 0.0, 0.1657], ["Ga", 0.5044, 0.75, 0.1657], ["Ga", 0.7456, 0.5, 0.1657], ["P", 0.125, 0.125, 0.1243], ["As", 0.375, 0.375, 0.1243], ["P", 0.125, 0.625, 0.1243], ["As", 0.375, 0.875, 0.1243], ["P", 0.625, 0.125, 0.1243], ["As", 0.875, 0.375, 0.1243], ["P", 0.625, 0.625, 0.1243], ["As", 0.875, 0.875, 0.1243], ["Ga", 0.0004, 0.0066, 0.0816], ["Ga", 0.2426, 0.2515, 0.0821], ["Ga", 0.0032, 0.5029, 0.0824], ["Ga", 0.2473, 0.7502, 0.0827], ["Ga", 0.5078, 0.9974, 0.0826], ["Ga", 0.7485, 0.2466, 0.083], ["Ga", 0.5043, 0.5003, 0.0834], ["Ga", 0.7466, 0.752, 0.0814], ["P", 0.1194, 0.3768, 0.0393], ["As", 0.3805, 0.1273, 0.0442], ["P", 0.1249, 0.8789, 0.0442], ["As", 0.3822, 0.6273, 0.0406], ["P", 0.626, 0.3729, 0.045], ["As", 0.8728, 0.1317, 0.0365], ["P", 0.6282, 0.8785, 0.0375], ["As", 0.8801, 0.6319, 0.0408], ["Ga", 0.9669, 0.292, 0.9963], ["Ga", 0.2572, 0.9934, 0.007], ["Ga", 0.0077, 0.7647, 0.9999], ["Ga", 0.2323, 0.5192, 0.0038], ["Ga", 0.5109, 0.2485, 0.0033], ["Ga", 0.7517, 0.999, 0.9935], ["Ga", 0.5282, 0.731, 0.9985], ["Ga", 0.7506, 0.4939, 0.0064], ["O", 0.3412, 0.9059, 0.97], ["Ta", 0.4316, 0.3874, 0.4938], ["O", 0.4813, 0.5332, 0.9112], ["O", 0.8051, 0.7903, 0.6591], ["O", 0.6387, 0.9058, 0.6108], ["O", 0.5166, 0.7646, 0.9437], ["O", 0.1926, 0.3484, 0.8256], ["Ta", 0.1415, 0.4355, 0.6726], ["Ta", 0.55, 0.9474, 0.8409], ["O", 0.8454, 0.3903, 0.9769], ["Ta", 0.3835, 0.8665, 0.9183], ["Sc", 0.7026, 0.2342, 0.8178], ["O", 0.8814, 0.9777, 0.7908], ["O", 0.3796, 0.4612, 0.5882], ["O", 0.8427, 0.3469, 0.4378], ["Ta", 0.4195, 0.1619, 0.6711], ["Ta", 0.6557, 0.6411, 0.9232], ["O", 0.8011, 0.8146, 0.4589], ["O", 0.7489, 0.0011, 0.6997], ["O", 0.7564, 0.0076, 0.9362], ["Ta", 0.0962, 0.8665, 0.7566], ["Ta", 0.5825, 0.8343, 0.5616], ["Ta", 0.1558, 0.5077, 0.8379], ["O", 0.2232, 0.8762, 0.5371], ["O", 0.2938, 0.3643, 0.6622], ["O", 0.7607, 0.0403, 0.5107], ["Ta", 0.8555, 0.8198, 0.8206], ["O", 0.2267, 0.279, 0.5513], ["O", 0.7528, 0.5138, 0.9119], ["O", 0.4395, 0.807, 0.8612], ["O", 0.5434, 0.3044, 0.7862], ["O", 0.4167, 0.5371, 0.7478], ["O", 0.0619, 0.6442, 0.5256], ["O", 0.7207, 0.8092, 0.5359], ["O", 0.2529, 0.67, 0.5733], ["O", 0.3054, 0.841, 0.4562], ["O", 0.5149, 0.9798, 0.8996], ["Ta", 0.1271, 0.6253, 0.9283], ["O", 0.127, 0.4092, 0.6154], ["Ta", 0.3751, 0.3834, 0.9225], ["O", 0.5999, 0.1421, 0.9726], ["O", 0.701, 0.8694, 0.8402], ["O", 0.0138, 0.5093, 0.932], ["O", 0.2927, 0.6287, 0.8172], ["Ta", 0.4089, 0.6123, 0.558], ["Sc", 0.1874, 0.1952, 0.4982], ["O", 0.4946, 0.5246, 0.8256], ["O", 0.6202, 0.6381, 0.4332], ["Sc", 0.8843, 0.3916, 0.9137], ["O", 0.614, 0.018, 0.7861], ["O", 0.1361, 0.6517, 0.989], ["O", 0.5106, 0.2531, 0.5121], ["Ta", 0.2788, 0.337, 0.6009], ["O", 0.4428, 0.764, 0.5259], ["O", 0.0077, 0.0178, 0.9206], ["O", 0.1281, 0.1503, 0.4403], ["O", 0.7265, 0.4064, 0.8341], ["O", 0.4144, 0.3553, 0.9758], ["O", 0.4949, 0.4169, 0.446], ["O", 0.5013, 0.9756, 0.4648], ["O", 0.2367, 0.7724, 0.7469], ["Ta", 0.7549, 0.0289, 0.7577], ["Ta", 0.1132, 0.7747, 0.5598], ["O", 0.0956, 0.6336, 0.8716], ["O", 0.8856, 0.8847, 0.9843], ["O", 0.6054, 0.6602, 0.8673], ["O", 0.0544, 0.7832, 0.6152], ["O", 0.8764, 0.2144, 0.8373], ["Ta", 0.6677, 0.5533, 0.8238], ["O", 0.5121, 0.9759, 0.5395], ["O", 0.2968, 0.3098, 0.7498], ["O", 0.0224, 0.7688, 0.9404], ["Ta", 0.2595, 0.6082, 0.7587], ["O", 0.8077, 0.6556, 0.8241], ["O", 0.6389, 0.1453, 0.4371], ["O", 0.2085, 0.5548, 0.7066], ["O", 0.2529, 0.5005, 0.9492], ["Ta", 0.4505, 0.3656, 0.7477], ["O", 0.1115, 0.1383, 0.8617], ["Ta", 0.8567, 0.9073, 0.5005], ["O", 0.2176, 0.1373, 0.7933], ["Ta", 0.2386, 0.0282, 0.8371], ["Ta", 0.6085, 0.7358, 0.7508], ["O", 0.7677, 0.1903, 0.7627], ["Ta", 0.8944, 0.8924, 0.9254], ["Ta", 0.1277, 0.145, 0.9249], ["O", 0.1794, 0.0995, 0.974], ["O", 0.0922, 0.0286, 0.7373], ["O", 0.9768, 0.9817, 0.4698], ["O", 0.6322, 0.1052, 0.8561], ["O", 0.3744, 0.1944, 0.618], ["O", 0.4002, 0.0229, 0.8244], ["O", 0.5078, 0.512, 0.5247], ["O", 0.5014, 0.2676, 0.9072], ["O", 0.0279, 0.2563, 0.7718], ["O", 0.0348, 0.8105, 0.7028], ["Ta", 0.9674, 0.7337, 0.6602], ["O", 0.7679, 0.7625, 0.9221], ["O", 0.1216, 0.5382, 0.781], ["Ta", 0.3686, 0.9166, 0.4999], ["O", 0.2932, 0.517, 0.5082], ["O", 0.2615, 0.987, 0.894], ["O", 0.9703, 0.8558, 0.5413], ["O", 0.5045, 0.2824, 0.7005], ["O", 0.0914, 0.3024, 0.7003], ["O", 0.2525, 0.2648, 0.913], ["Ta", 0.1594, 0.1888, 0.743], ["Ta", 0.0326, 0.2612, 0.8286], ["O", 0.1552, 0.6511, 0.442], ["O", 0.5231, 0.0281, 0.6695], ["O", 0.6418, 0.6045, 0.9813], ["O", 0.3002, 0.0686, 0.502], ["O", 0.5145, 0.7992, 0.7884], ["O", 0.5713, 0.7855, 0.6961], ["O", 0.9295, 0.8545, 0.8679], ["O", 0.6531, 0.578, 0.7663], ["O", 0.1647, 0.9062, 0.8092], ["O", 0.2946, 0.7183, 0.9087], ["O", 0.2869, 0.1239, 0.7003], ["O", 0.2878, 0.3089, 0.4661], ["O", 0.9856, 0.7719, 0.7822], ["O", 0.0024, 0.5717, 0.6648], ["Sc", 0.5987, 0.1012, 0.4968], ["O", 0.0517, 0.4329, 0.4684], ["Ta", 0.6581, 0.9006, 0.6665], ["O", 0.7526, 0.2525, 0.91], ["Ta", 0.1434, 0.558, 0.4863], ["Ta", 0.6284, 0.1504, 0.9148], ["O", 0.2951, 0.4916, 0.8755], ["O", 0.5233, 0.6889, 0.5906], ["Ta", 0.4175, 0.6246, 0.8641], ["O", 0.0019, 0.4128, 0.856], ["O", 0.0118, 0.2577, 0.942], ["O", 0.7466, 0.8196, 0.7586]]}, "structure_after_r2scan": {"lattice_angstrom": [[11.115, 0.0, 0.0], [0.0, 11.115, 0.0], [0.0, 0.0, 33.532]], "sites_fractional": [["Ga", 0.0185, 0.0247, 0.4196], ["Ga", 0.2323, 0.2462, 0.413], ["Ga", 0.9545, 0.4325, 0.4179], ["Ga", 0.2432, 0.7558, 0.4112], ["Ga", 0.5319, 0.0212, 0.4126], ["Ga", 0.7349, 0.2479, 0.4103], ["Ga", 0.5394, 0.52, 0.4072], ["Ga", 0.73, 0.7332, 0.4158], ["P", 0.1167, 0.3739, 0.3733], ["As", 0.3771, 0.128, 0.3753], ["P", 0.1195, 0.8837, 0.375], ["As", 0.3754, 0.626, 0.3736], ["P", 0.6289, 0.3757, 0.3666], ["As", 0.8742, 0.1188, 0.3741], ["P", 0.6288, 0.8752, 0.3732], ["As", 0.8798, 0.6159, 0.379], ["Ga", 0.0016, 0.2446, 0.3316], ["Ga", 0.2462, 0.0015, 0.3325], ["Ga", 0.0017, 0.7466, 0.3342], ["Ga", 0.2431, 0.5013, 0.3324], ["Ga", 0.5022, 0.2503, 0.3305], ["Ga", 0.7473, 0.9982, 0.3313], ["Ga", 0.5039, 0.7516, 0.3318], ["Ga", 0.7536, 0.5058, 0.331], ["P", 0.125, 0.125, 0.29], ["As", 0.375, 0.375, 0.29], ["P", 0.125, 0.625, 0.29], ["As", 0.375, 0.875, 0.29], ["P", 0.625, 0.125, 0.29], ["As", 0.875, 0.375, 0.29], ["P", 0.625, 0.625, 0.29], ["As", 0.875, 0.875, 0.29], ["Ga", 0.0044, 0.0, 0.2486], ["Ga", 0.2456, 0.25, 0.2486], ["Ga", 0.0044, 0.5, 0.2486], ["Ga", 0.2456, 0.75, 0.2486], ["Ga", 0.5044, 0.0, 0.2486], ["Ga", 0.7456, 0.25, 0.2486], ["Ga", 0.5044, 0.5, 0.2486], ["Ga", 0.7456, 0.75, 0.2486], ["P", 0.125, 0.375, 0.2072], ["As", 0.375, 0.125, 0.2072], ["P", 0.125, 0.875, 0.2072], ["As", 0.375, 0.625, 0.2072], ["P", 0.625, 0.375, 0.2072], ["As", 0.875, 0.125, 0.2072], ["P", 0.625, 0.875, 0.2072], ["As", 0.875, 0.625, 0.2072], ["Ga", 0.0044, 0.25, 0.1657], ["Ga", 0.2456, 0.0, 0.1657], ["Ga", 0.0044, 0.75, 0.1657], ["Ga", 0.2456, 0.5, 0.1657], ["Ga", 0.5044, 0.25, 0.1657], ["Ga", 0.7456, 0.0, 0.1657], ["Ga", 0.5044, 0.75, 0.1657], ["Ga", 0.7456, 0.5, 0.1657], ["P", 0.125, 0.125, 0.1243], ["As", 0.375, 0.375, 0.1243], ["P", 0.125, 0.625, 0.1243], ["As", 0.375, 0.875, 0.1243], ["P", 0.625, 0.125, 0.1243], ["As", 0.875, 0.375, 0.1243], ["P", 0.625, 0.625, 0.1243], ["As", 0.875, 0.875, 0.1243], ["Ga", 0.0008, 0.0067, 0.0817], ["Ga", 0.2419, 0.25, 0.0822], ["Ga", 0.0033, 0.5024, 0.0829], ["Ga", 0.2479, 0.7485, 0.0828], ["Ga", 0.5068, 0.9976, 0.0827], ["Ga", 0.7484, 0.245, 0.0832], ["Ga", 0.5039, 0.5003, 0.0837], ["Ga", 0.7458, 0.7509, 0.0818], ["P", 0.1149, 0.3735, 0.0394], ["As", 0.3782, 0.125, 0.0435], ["P", 0.1241, 0.8767, 0.0444], ["As", 0.3805, 0.6238, 0.0397], ["P", 0.6235, 0.3699, 0.0455], ["As", 0.8703, 0.129, 0.0358], ["P", 0.6254, 0.8745, 0.0373], ["As", 0.8785, 0.6295, 0.0411], ["Ga", 0.9585, 0.2937, 0.9965], ["Ga", 0.257, 0.9883, 0.0065], ["Ga", 0.0068, 0.7619, 0.0005], ["Ga", 0.2292, 0.5136, 0.004], ["Ga", 0.5092, 0.2461, 0.0033], ["Ga", 0.7516, 0.9903, 0.9938], ["Ga", 0.5267, 0.7266, 0.9979], ["Ga", 0.7477, 0.4911, 0.0075], ["O", 0.3417, 0.8991, 0.9698], ["Ta", 0.4219, 0.3781, 0.4917], ["O", 0.4745, 0.5299, 0.9141], ["O", 0.7907, 0.7688, 0.6578], ["O", 0.6208, 0.8824, 0.6109], ["O", 0.5187, 0.7591, 0.9425], ["O", 0.1957, 0.3327, 0.8276], ["Ta", 0.1228, 0.4233, 0.6716], ["Ta", 0.5442, 0.9414, 0.8392], ["O", 0.8342, 0.3878, 0.975], ["Ta", 0.3794, 0.8598, 0.9175], ["Sc", 0.7032, 0.2069, 0.8103], ["O", 0.903, 0.9461, 0.7823], ["O", 0.3581, 0.4463, 0.5843], ["O", 0.8342, 0.3449, 0.4378], ["Ta", 0.4081, 0.138, 0.6695], ["Ta", 0.6486, 0.6363, 0.9223], ["O", 0.7997, 0.8103, 0.4586], ["O", 0.7381, 0.9777, 0.6972], ["O", 0.7498, 0.9965, 0.9358], ["Ta", 0.0699, 0.8558, 0.7593], ["Ta", 0.57, 0.8196, 0.5597], ["Ta", 0.1542, 0.4892, 0.8396], ["O", 0.2167, 0.8728, 0.54], ["O", 0.2786, 0.3719, 0.6601], ["O", 0.7513, 0.0344, 0.5112], ["Ta", 0.85, 0.7975, 0.8217], ["O", 0.2034, 0.2638, 0.551], ["O", 0.7288, 0.5017, 0.8961], ["O", 0.4269, 0.8046, 0.8596], ["O", 0.5416, 0.2858, 0.7802], ["O", 0.4044, 0.5203, 0.7476], ["O", 0.056, 0.6487, 0.5216], ["O", 0.7101, 0.8005, 0.5348], ["O", 0.2391, 0.6585, 0.572], ["O", 0.2907, 0.8326, 0.4572], ["O", 0.511, 0.9715, 0.8982], ["Ta", 0.1178, 0.617, 0.9293], ["O", 0.1043, 0.3918, 0.6148], ["Ta", 0.3738, 0.3773, 0.9231], ["O", 0.595, 0.1416, 0.9709], ["O", 0.698, 0.8669, 0.8392], ["O", 0.9929, 0.5126, 0.9325], ["O", 0.2961, 0.6113, 0.8174], ["Ta", 0.3951, 0.5995, 0.5554], ["Sc", 0.1702, 0.1855, 0.4961], ["O", 0.4993, 0.4971, 0.8344], ["O", 0.6182, 0.6321, 0.4344], ["Sc", 0.8746, 0.3869, 0.9125], ["O", 0.6297, 0.0193, 0.7854], ["O", 0.1327, 0.6466, 0.9894], ["O", 0.4988, 0.2437, 0.511], ["Ta", 0.2577, 0.3245, 0.5995], ["O", 0.4292, 0.7528, 0.5244], ["O", 0.9987, 0.0159, 0.922], ["O", 0.1203, 0.146, 0.438], ["O", 0.7305, 0.3764, 0.8263], ["O", 0.4114, 0.3549, 0.9765], ["O", 0.4879, 0.4072, 0.4443], ["O", 0.4891, 0.9697, 0.4641], ["O", 0.2126, 0.7583, 0.7483], ["Ta", 0.7656, 0.0067, 0.7537], ["Ta", 0.1042, 0.7695, 0.5598], ["O", 0.0944, 0.6182, 0.8723], ["O", 0.8816, 0.877, 0.984], ["O", 0.5888, 0.6663, 0.8685], ["O", 0.0437, 0.7725, 0.6157], ["O", 0.8811, 0.1812, 0.831], ["Ta", 0.6688, 0.5246, 0.8346], ["O", 0.5008, 0.9643, 0.539], ["O", 0.2889, 0.2844, 0.7513], ["O", 0.0235, 0.7675, 0.9403], ["Ta", 0.2465, 0.5961, 0.7588], ["O", 0.803, 0.6405, 0.8306], ["O", 0.6319, 0.1389, 0.4371], ["O", 0.1878, 0.5379, 0.709], ["O", 0.2395, 0.4911, 0.949], ["Ta", 0.439, 0.3482, 0.7451], ["O", 0.1116, 0.1265, 0.8649], ["Ta", 0.8506, 0.9044, 0.5003], ["O", 0.177, 0.1261, 0.7962], ["Ta", 0.2322, 0.016, 0.8375], ["Ta", 0.5979, 0.7234, 0.7558], ["O", 0.7874, 0.1663, 0.7559], ["Ta", 0.8918, 0.8873, 0.9251], ["Ta", 0.1199, 0.1453, 0.926], ["O", 0.1729, 0.0908, 0.9738], ["O", 0.0818, 0.0186, 0.7357], ["O", 0.9707, 0.9838, 0.4706], ["O", 0.6243, 0.1001, 0.8548], ["O", 0.3525, 0.1835, 0.6188], ["O", 0.393, 0.0242, 0.8226], ["O", 0.4984, 0.5008, 0.5234], ["O", 0.4999, 0.2639, 0.9073], ["O", 0.0252, 0.2647, 0.7693], ["O", 0.0091, 0.8001, 0.7053], ["Ta", 0.9547, 0.7222, 0.6603], ["O", 0.7716, 0.7444, 0.9224], ["O", 0.1154, 0.5247, 0.7842], ["Ta", 0.3576, 0.911, 0.4996], ["O", 0.2854, 0.5126, 0.5051], ["O", 0.2579, 0.9715, 0.8935], ["O", 0.9615, 0.8545, 0.5419], ["O", 0.4857, 0.2656, 0.6968], ["O", 0.0799, 0.2817, 0.6968], ["O", 0.2512, 0.2563, 0.9153], ["Ta", 0.1444, 0.1771, 0.741], ["Ta", 0.0345, 0.2405, 0.8262], ["O", 0.1494, 0.6404, 0.4375], ["O", 0.5095, 0.0019, 0.6695], ["O", 0.6405, 0.5956, 0.9795], ["O", 0.2854, 0.0609, 0.5007], ["O", 0.5088, 0.8119, 0.7895], ["O", 0.5657, 0.7612, 0.6992], ["O", 0.9245, 0.8467, 0.8679], ["O", 0.6403, 0.5762, 0.7775], ["O", 0.1566, 0.8955, 0.8092], ["O", 0.2943, 0.7077, 0.9087], ["O", 0.2767, 0.1093, 0.6997], ["O", 0.2763, 0.3012, 0.4661], ["O", 0.9814, 0.7403, 0.7865], ["O", 0.9883, 0.5603, 0.6647], ["Sc", 0.5894, 0.0936, 0.496], ["O", 0.0409, 0.4298, 0.4682], ["Ta", 0.6428, 0.8744, 0.6661], ["O", 0.7534, 0.2423, 0.9085], ["Ta", 0.135, 0.5552, 0.4833], ["Ta", 0.6256, 0.1439, 0.9137], ["O", 0.2943, 0.4798, 0.8765], ["O", 0.5114, 0.6721, 0.5882], ["Ta", 0.4104, 0.6185, 0.8653], ["O", 0.0006, 0.3881, 0.857], ["O", 0.0063, 0.2596, 0.9426], ["O", 0.7408, 0.8019, 0.7619]]}, "definitions": "The barrier for holes is the channel's valence edge less the insulator's, and that for electrons is the insulator's conduction edge less the channel's. By our own rule, the glass's valence edge passes over one filled level for every 20 anions, which in oxides usually puts it 0.2 to 0.7 eV under the highest, and with nitrogen can put it further. Its conduction edge passes over up to as many empty levels that are spread over fewer than ten atoms.", "run_times": ["r²SCAN and HSE06 on the channel's crystal in our DFT code (8 atoms): 49 s on 16 vCPUs (AMD EPYC).", "melt, quench and vibrations of the glass with PET-MAD, 6 runs (102 atoms): 1,667 to 2,326 s each on 4 vCPUs (AMD EPYC).", "r²SCAN relaxation of the glass in our DFT code, 6 runs (102 atoms): 134 to 610 s each on 16 vCPUs (AMD EPYC, Intel Xeon).", "levels of the glass in our DFT code, once with HSE06 and twice with dielectric-dependent PBE0, 6 runs (102 atoms): 219 to 523 s each on 16 vCPUs (AMD EPYC, Intel Xeon).", "melt and quench of the insulator on the channel with PET-MAD, 10 runs (222 atoms): 832 to 2,370 s each on 16 vCPUs (AMD EPYC).", "r²SCAN relaxation of the stack in our DFT code, 10 runs (222 atoms): 191 to 592 s each on 16 vCPUs (AMD EPYC, Intel Xeon)."]}